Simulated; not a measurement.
{"formula": "SrAl2S4", "space_group": "Fddd", "property": "point defect", "of": {"defect": "La on Sr's site", "site": ["Sr", "8a", 0.125, 0.125, 0.125]}, "method": {"name": "r²SCAN supercell at one k-point, searched from several starting structures in PBEsol, corrected for its size, and set against HSE06's band edges", "program": "VASP 6.6.1, with our DFT code for the band edges and the permittivity, and pydefect 0.10.1 for the correction", "known_error": "Twenty donors' levels were 0.15 eV from measured ones on average, but the seven deeper than 0.1 eV were 0.4 off and the worst 1.4; formation energies were 0.5 eV off for Schottky and Frenkel pairs, nearly all in halides, and a like calculation of neutral oxygen vacancies was 0.8 eV off."}, "notes": ["Where La has a partly filled d or f shell, its levels are less sure, since r²SCAN misplaces such a shell.", "This La has its usual valence at a charge of +1, so at −2 the last electrons may be trapped on the host's atoms beside it. Only the nearest neighbours are listed, so longer bonds may be left out. HSE06 often makes so wide a gap too narrow, by a few tenths of an eV or, in the widest, by over 2 eV, so levels may lie further from one edge or both than is given, and one just inside the true gap may be missed. The edges' error also passes into the formation energies of charged states, and of those with a shallow or localised carrier.", "The remaining notes are on the crystal's structure and ground state.", "The gap in r²SCAN is typically 20 to 30% too narrow, by our tests."], "caution": "Some of these results are doubtful; see the notes after them.", "structure": {"origin_choice": 2, "cell": {"a": 12.174, "b": 20.55, "c": 21.04}, "sites": [["Sr", "8a", 0.125, 0.125, 0.125], ["Sr", "8b", 0.125, 0.125, 0.625], ["Sr", "16g", 0.125, 0.125, 0.3736], ["Al", "32h", 0.084, 0.303, 0.2499], ["Al", "32h", 0.1219, 0.2627, 0.7504], ["S", "32h", 0.0007, 0, 0.9189], ["S", "32h", 0.0009, 0.2503, 0.6693], ["S", "32h", 0.0097, 0.3459, 0.4992], ["S", "32h", 0.014, 0.0747, 0.7507]], "relaxed_in": "r²SCAN", "starting_structure": "a calculated one from the Materials Project"}, "values": {"host_band_gap_eV": 4.81, "stable_charges": [1, 0], "further_charges_may_be_stable": true, "transition_levels": [{"charges": "+1/0", "above_valence_band_eV": null, "below_conduction_band_eV": null}], "formation_energy_with_fermi_level_at_valence_band_top_eV": {"+1": -2.85, "0": null}, "formation_energy_with_fermi_level_in_mid_gap_eV": -0.44, "growth_for_these_energies": {"favours_the_defect": "most", "chemical_potentials_from_elements_at_0_K_eV": {"La": -3.45, "Sr": -3.62}, "in_equilibrium_with": ["elemental Al", "solid La₃Al₅S₁₂ from Alexandria"]}, "unpaired_electrons": {"+1": 0, "0": 1}}, "ground_state": {"method": "r²SCAN", "program": "our DFT code", "energy_above_hull_meV_per_atom": 0, "magnetic_order": "none"}, "notes_on_the_results": {"notes": ["Charges from +1 to −3 were calculated, in a supercell of 56 atoms whose images lie 11.9 Å apart. There, at one mean-value k-point, away from Γ, VASP relaxed 23 defect structures with PBEsol, and then, with r²SCAN, the best at each charge that the defect held. A relaxation stops, often at its first step in the second functional, once it is predicted to gain under 4 meV more in the first or 8 meV in the second, and that gain is counted. One that runs out of steps may have up to 50 meV left. The size correction (after Kumagai and Oba) uses a static permittivity of 7.4 to 8.2 by axis. Of three sites it is on the one that is lowest at a charge of +1, by 0.01 and 0.03 eV in PBEsol. Its other charges were started only there, and on another site its levels may differ.", "Aligned by the mean electrostatic potential, HSE06's valence-band top lies 0.44 eV below r²SCAN's, and its conduction-band bottom 0.21 eV above r²SCAN's, whose gap is 4.16 eV with the supercell's settings. Unless it is said below, a deep level stays put while those edges move, so its depth changes by that edge's shift.", "At a charge of +1, it has 8 S at 3.05 Å, where Sr had 8 S at 3.14 Å. At a charge of 0, with one unpaired electron and 84% of the atoms' spin on one La, it has 8 S at 3.09 to 3.15 Å, where Sr had 8 S at 3.14 Å. At a charge of −1, it has 8 S at 3.02 to 3.37 Å and 1 Al at 3.09 Å, where Sr had 8 S at 3.14 Å, and lies 0.3 Å off the site, and one Al atom has moved 0.8 Å towards the defect's site. At a charge of −2, with one unpaired electron and 75% of the atoms' spin on one La, it has 1 Al at 2.93 Å and 7 S at 3.02 to 3.41 Å, where Sr had 8 S at 3.14 Å (of which 1 S is now 3.69 Å away), and lies 0.5 Å off the site, and one S atom has moved 0.8 Å off its site.", "At a charge of −3 it or the atoms near it can rearrange, but the best such structure that was found misses being stable by 0.60 eV where it comes nearest: it has 2 Al at 3.01 to 3.10 Å and 8 S at 3.01 to 3.61 Å, where Sr had 8 S at 3.14 Å, and lies 0.7 Å off the site, and 2 S atoms have moved 0.7 to 0.8 Å off their sites.", "The following capture's numbers are only for information, and aren't settled, since the energy of one of its two charges isn't. At a charge of 0 the defect can capture a hole from the valence-band top, which frees 3.84 eV. The atoms then move, by 1.6 amu^½ Å in mass-weighted distance, and give 0.33 eV to phonons, so the emission peaks at 3.51 eV. Of that relaxation, 0.18 eV is the correction for the cell's size, mostly for the ions' polarisation beyond it. The motion and its forces are only those within the cell. By the forces that set off that motion, the phonons' mean energy is 39 meV, and so the Huang–Rhys factor is 8.5. That makes the band 0.27 eV wide at half its height in the cold, and 0.33 eV at 300 K. The two states' parabolas cross 9.3 eV up, which is the classical barrier to capture without light. Any error in HSE06's gap passes into these energies.", "At a charge of 0 the electron settles on La, whose empty 4f levels r²SCAN puts too low, so that charge's energy and levels aren't settled. At a charge of −2 the electron settles on La, whose empty 4f levels r²SCAN puts too low, so that charge's energy and levels aren't settled. Whether a charge more negative than 0 is stable isn't known, since that turns on an energy that this method can't give.", "These numbers aren't settled, and are only for information. With the Fermi level at the valence-band top, the formation energy came out at 1.00 eV at a charge of 0, 5.70 eV at −1, 10.48 eV at −2 and 15.89 eV at −3. Counted from the valence-band top, the runs put the level (+1/0) at 3.84 eV, the level (0/−1) at 4.71 eV and the level (−1/−2) at 4.78 eV.", "With the Fermi level less than 2.85 eV above the valence-band top its energy is below zero, so it would form until it had pushed the Fermi level back."]}, "run_times": {"this_property": ["Our DFT code, r²SCAN single point (56 atoms, 2×2×2 k-mesh): 31 s on 4 vCPUs (AMD EPYC).", "Our DFT code, HSE06 single point with band energies (56 atoms, 4 k-points, bands at 1 k-point): 3.6 min on 32 vCPUs (AMD EPYC).", "Our DFT code, r²SCAN single point with band energies (56 atoms, 3×3×3 k-mesh, bands at 4 k-points): 23 s on 16 vCPUs (AMD EPYC).", "Our DFT code, r²SCAN DFPT Γ-point phonons, permittivity and Born charges with their ground state (56 atoms, 2×2×2 k-mesh, further k-points of its own for the field's response): 3.5 min on 16 vCPUs (AMD EPYC).", "pydefect, finite-size charge corrections, 28 runs: 2 to 3 s each on 4 vCPUs, summing to 59 s.", "Its runs, timed or not, include those on the perfect crystal, and any on an element, but not those behind its hull of competing phases."]}}